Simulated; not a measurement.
{"formula": "YMgAgIn", "space_group": "F-43m", "property": "orbital make-up of the electronic states", "method": {"name": "r²SCAN, with Löwdin's projections of the states", "program": "our DFT code", "known_error": "In our tests on 61 crystals, our DFT code and VASP agreed within 0.05 eV on a centre and 1 point on a share nine times in ten, but another choice of orbitals often changes a share by 10 to 60% of itself, and typically moves a centre by 0.1 eV, or by 0.3 for an early metal's d and 0.7 for a metal's p."}, "notes": ["Our DFT code projects the states on free atoms' orbitals, made orthogonal by Löwdin's method, and our own script averages over energy, so counts and shares are approximate.", "A shell's centre is the mean energy of the middle 80% of its filled states, over all its element's atoms, and its marks are the means around their 10% and 90% points. Its count includes its share of the bonds, so a formally empty shell has one too.", "Energies are from the Fermi level, and states are counted down to −12 eV, or −17 for Y 4d, In 5s and In 5p. A shell may have gaps between its marks, so its centre is a mean and needn't be a level. Weight in a distant band can pull a mark far out, and the centre too.", "Densities of states are of both spins, and are converged to about 5%, except beside narrow peaks and in dips. Those at the Fermi level are averaged over about 0.1 eV, so beside a steep edge they take in its tail.", "The rest of the states lies in shells that aren't named, such as most elements' outer s, or in no orbital, as between the atoms. Most metals' empty p shells aren't projected on, so their neighbours' counts and shares take in part of that weight.", "The d shell of Y is wide enough to take in part of the neighbours' states, so its weight in the filled states and at the Fermi level can be too high.", "These states are calculated without spin–orbit coupling, which would split In 5p."], "values": {"filled_shells": {"Y 4d": {"electrons_per_atom": 2.5, "centre_eV": -2.23, "lower_mark_eV": -5.7, "upper_mark_eV": -0.5}, "Ag 4d": {"electrons_per_atom": 9.8, "centre_eV": -5.22, "lower_mark_eV": -5.5, "upper_mark_eV": -4.7}, "In 5s": {"electrons_per_atom": 1.3, "centre_eV": -6.04, "lower_mark_eV": -7.4, "upper_mark_eV": -3.1}, "In 5p": {"electrons_per_atom": 2.9, "centre_eV": -2.32, "lower_mark_eV": -5.0, "upper_mark_eV": -0.7}}, "states_at_the_fermi_level_per_eV_per_atom": 0.32, "mean_states_per_eV_per_atom_in_ranges_from_the_fermi_level": {"−1.5 to 0 eV": 0.45, "−0.3 to 0 eV": 0.27, "0 to 0.3 eV": 0.46, "0 to 1.5 eV": 0.39}, "shares_at_the_fermi_level_percent": {"Y 4d": 47, "In 5p": 26, "Ag 4d": 3, "In 5s": 1, "the rest": 23}, "states_at_the_fermi_level_per_eV_per_atom_of_its_element": {"Y 4d": 0.61, "Ag 4d": 0.036, "In 5s": 0.011, "In 5p": 0.33}}, "structure": {"cell": {"a": 7.11}, "sites": [["Y", "4a", 0, 0, 0], ["Mg", "4b", 0.5, 0.5, 0.5], ["Ag", "4c", 0.25, 0.25, 0.25], ["In", "4d", 0.75, 0.75, 0.75]], "relaxed_in": "r²SCAN", "starting_structure": "a calculated one from the Alexandria database"}, "ground_state": {"method": "r²SCAN", "program": "our DFT code", "energy_above_hull_meV_per_atom": 33, "magnetic_order": "none"}, "notes_on_the_results": {"notes": ["Within 1.5 eV of the Fermi level the density of states, per eV and atom and averaged over about 0.1 eV, is highest (0.73) at the upper end of that range. Within 1.5 eV of the Fermi level it is lowest (0.18) at +0.55 eV."]}, "run_times": {"this_property": ["Our DFT code, r²SCAN single point with density of states (4 atoms, 9×9×9 k-mesh, 16×16×16 k-mesh for the density of states): 17 s on 4 vCPUs (AMD EPYC)."]}}